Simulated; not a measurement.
{"formula": "Dy2O2(SO4)", "space_group": "C2/c", "property": "refractive index and optical absorption", "method": {"name": "r²SCAN by independent particles, moved to HSE06's gap, without excitons, local fields, phonons or spin–orbit coupling", "program": "our DFT code"}, "notes": ["The 4f electrons of Dy are held in the core, so every transition from or to them is missing, and the real crystal can absorb light below these onsets.", "The onsets share the error of HSE06's gap. In our tests on 19 crystals other than halides to which it gave over 6 eV, HSE06 missed the measured gap, mostly an edge of absorption, by 0.65 eV on average, and was usually too narrow.", "The remaining notes are on the crystal's structure and ground state.", "Dy is calculated as trivalent, with its 4f electrons held in the core, so their moment and levels are left out. Its PAW file is pslibrary's, regenerated with an added f projector that was set by agreement with VASP.", "The gap in r²SCAN is usually too narrow, but the 4f levels that are left out, above all Pr's and Tb's, can really lie inside a wide gap, and make the real one narrower still."], "structure": {"cell": {"a": 13.353, "b": 4.142, "c": 7.99, "beta": 107.94}, "sites": [["Dy", "8f", 0.1713, 0.0094, 0.0846], ["S", "4e", 0, 0.4449, 0.25], ["O", "8f", 0.0004, 0.2321, 0.4002], ["O", "8f", 0.0951, 0.3545, 0.7982], ["O", "8f", 0.2452, 0.481, 0.6229]], "relaxed_in": "r²SCAN", "starting_structure": "a calculated one from the Open Quantum Materials Database"}, "values": {"refractive_index_at_long_wavelengths": 1.85, "electronic_permittivity": 3.43, "refractive_index_at_589_nm": 1.87, "refractive_index_at_589_nm_by_polarisation": {"perpendicular to the bc plane": 1.84, "along c": 1.89, "along b": 1.89}, "birefringence_at_long_wavelengths": 0.052, "birefringence_at_589_nm": 0.056, "abbe_number": 62, "onset_of_direct_absorption_at_1_per_μm_eV": 7.2, "onset_above_band_gap_eV": 0.11, "onset_of_direct_absorption_at_10_per_μm_eV": 7.46, "direct_absorption_at_589_nm_per_μm": 0, "efficiency_of_an_ideal_solar_cell_0.5_μm_thick_by_direct_absorption_percent": 0.0}, "ground_state": {"method": "r²SCAN", "program": "our DFT code", "energy_above_hull_meV_per_atom": 0, "magnetic_order_without_4f_moments": "none"}, "notes_on_the_results": {"notes": ["Every transition is moved up by 1.05 eV, which makes the least direct gap 7.17 eV, as in HSE06. The band gap in HSE06 is 7.09 eV, and without phonons nothing is absorbed between the two.", "The transition across r²SCAN's least direct gap, at Γ, is allowed: its Kane energy 2|p|²/m is 1.27 eV, as a mean over polarisations. Another strong transition lies only 0.08 eV higher, and isn't counted.", "Some polarisation reaches 1 per μm at 7.17 eV, and at 7.95 eV all of them do, a spread of 0.78 eV. The first polarisation lies along c and the last perpendicular to the bc plane, 88° apart.", "Up to 14 eV, the mean ε₂, smoothed, has peaks of 1.7 at 7.8 eV and 6.6 at 11.3 eV."], "on_the_method": {"known_error": "We have no test with 4f electrons held in the core, and in our tests on 54 other crystals with direct gaps over 1.2 eV, it missed the refractive index measured below the gap by 3% on average."}}, "run_times": {"this_property": ["Our DFT code, HSE06 single point with band energies (18 atoms, 30 k-points, bands at 7 k-points): 2.3 min on 16 vCPUs (AMD EPYC).", "Our DFT code, r²SCAN single point with independent-particle optics, 2 runs (18 atoms, 100 k-points): 24 s (1 k-point for the optics, 55 empty bands) and 11 min (72 empty bands) on 4 vCPUs.", "Together these used 81 vCPU-minutes."]}}